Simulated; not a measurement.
{"formula": "Ac2IF5", "space_group": "Immm", "property": "spin–orbit splittings at the band edges", "method": {"name": "r²SCAN with spin–orbit coupling", "program": "dft", "known_error": "In our tests on 11 semiconductors with no atom heavier than tellurium, r²SCAN's split-off energies were typically 5% under the measured ones (in Carrier and Wei, arXiv:cond-mat/0403409), while its gaps are usually too narrow, and its spin splittings have had only one test against measurement (Sakano et al., arXiv:1205.3005)."}, "notes": ["The bands, and so the gap, were made self-consistent with spin–orbit coupling, with no atom moved.", "The crystal has an inversion, which with time reversal keeps every level twofold, so no band's spins are split.", "The remaining notes are on the crystal's structure and ground state.", "The gap of a halide in r²SCAN is typically 25 to 35% too narrow, by our tests.", "With spin–orbit coupling a gap in r²SCAN is usually too narrow, so it needn't be nearer the real one than the gap without."], "caution": "Some of these results are doubtful; see the notes after them.", "structure": {"cell": {"a": 4.297, "b": 7.404, "c": 10.623}, "sites": [["Ac", "4i", 0, 0, 0.2772], ["I", "2b", 0, 0.5, 0.5], ["F", "2c", 0.5, 0.5, 0], ["F", "8l", 0, 0.3183, 0.1903]], "relaxed_in": "r²SCAN", "starting_structure": "a calculated one from the Alexandria database"}, "values": {"r²SCAN_gap_without_the_coupling_eV": 5.33, "r²SCAN_gap_with_the_coupling_eV": 5.14, "valence_top_at": "Γ", "conduction_bottom_at": "Γ", "valence_spin_splitting_meV": 0, "valence_spin_splitting_coefficient_α_eV_Å": 0, "conduction_spin_splitting_meV": 0, "conduction_spin_splitting_coefficient_α_eV_Å": 0}, "ground_state": {"method": "r²SCAN", "program": "dft", "energy_above_hull_meV_per_atom": 38, "magnetic_order": "none"}, "notes_on_the_results": {"notes": ["Without the coupling, the valence edge at Γ has three levels within 743 meV. With it, the second pair of levels there lies 398 meV lower than the first, and the third 1.28 eV lower. The closest fit to one threefold level has a split-off energy of 924 meV. That doesn't count as a value, since levels so far apart may be unrelated, and fit by chance.", "Without the coupling, the conduction edge isn't a threefold level that lies clear of the other bands, so it gets no split-off energy."]}, "run_times": {"this_property": ["r²SCAN+SOC single point with band energies (8 atoms, 72 k-points, with a search for the band edges over many further k-points): 31 s on 16 vCPUs (AMD EPYC)."]}}